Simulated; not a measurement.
{"formula": "NdIrSi3", "space_group": "I4mm", "property": "Seebeck coefficient against doping and temperature", "of": {"carriers": "electrons"}, "method": {"name": "Boltzmann equation at a constant relaxation time, on r²SCAN's bands with spin–orbit coupling", "program": "VASP 6.6.1 and BoltzTraP2 26.3.1", "known_error": "In our tests on six undoped semimetals at 300 K, it had the wrong sign in four, and missed the measured coefficients by 9 to 177 μV/K. In later tests with our DFT code on ScAs and WSi₂, whose bands overlap by over 1 eV, it had the right signs, and missed their small coefficients by up to 7 μV/K. Our only test on a doped crystal whose bands overlap by over 0.1 eV in r²SCAN was Cu₃SbSe₄, which is really a semiconductor, and there it missed measured coefficients by up to 340 μV/K."}, "notes": ["The bands are VASP's, with its own PAW files, since our DFT code can't give spin–orbit coupling with the PAW files that we made to hold 4f in the core. So their gap without the coupling can differ from the ground state's.", "Each mass is that of one parabolic band with as many electrons and the same conductivity or Seebeck coefficient. Those are of the electrons alone, and count the undoped crystal's own among them.", "The values without an axis are for grains of all orientations side by side.", "While one sign of carrier conducts, the coefficient depends on how the relaxation time changes with energy, and not on its length. The second set of values has scattering in proportion to the density of states, which in doped crystals missed measurements by more, nearly always falling short, and sometimes had the wrong sign. Among undoped semimetals it had the measured sign in CoSi, NbP, NbAs, TaAs and ScAs, but on r²SCAN's bands not in Fe₂VAl.", "Doping only moves the Fermi level in the static crystal's bands, which is crude at 10²¹ per cm³. Phonon drag and polarons are left out, and whether the crystal can be so doped or so heated isn't calculated.", "The remaining notes are on the crystal's structure and ground state.", "Nd is calculated as trivalent, with its 4f electrons held in the core, so their moment and levels are left out. Its PAW file is pslibrary's, regenerated with an added f projector that was set by agreement with VASP.", "The ground state's values with spin–orbit coupling are our DFT code's without it, plus the changes that VASP finds in r²SCAN, since our DFT code can't add it with our PAW files that hold 4f electrons in the core."], "caution": "Some of these results are doubtful; see the notes after them.", "values": {"net_doping_per_cm3": [1e+18, 1e+19, 1e+20, 1e+21], "seebeck_coefficient_microvolt_per_K": {"300 K": [2, 2, 1, 0], "600 K": [4, 4, 3, 2], "900 K": [5, 5, 5, 3]}, "seebeck_coefficient_with_scattering_by_density_of_states_microvolt_per_K": {"300 K": [5, 5, 6, 9], "600 K": [11, 11, 11, 14], "900 K": [15, 15, 15, 16]}, "seebeck_coefficient_by_axis_microvolt_per_K": {"a": {"300 K": [1, 1, 1, -2], "600 K": [2, 2, 2, -1], "900 K": [2, 2, 2, -1]}, "c": {"300 K": [3, 3, 3, 3], "600 K": [7, 7, 7, 8], "900 K": [13, 13, 13, 13]}}, "conductivity_over_relaxation_time_1e18_per_ohm_m_s": {"300 K": [320, 320, 320, 320], "600 K": [320, 320, 320, 320], "900 K": [330, 330, 330, 320]}, "conductivity_over_relaxation_time_by_axis_1e18_per_ohm_m_s": {"a": {"300 K": [330, 330, 330, 330], "600 K": [330, 330, 330, 330], "900 K": [340, 340, 340, 340]}, "c": {"300 K": [310, 310, 310, 300], "600 K": [310, 310, 310, 300], "900 K": [310, 310, 310, 300]}}, "undoped_seebeck_coefficient_microvolt_per_K": {"300 K": 2, "600 K": 4, "900 K": 5}, "undoped_seebeck_coefficient_with_scattering_by_density_of_states_microvolt_per_K": {"300 K": 5, "600 K": 11, "900 K": 15}, "undoped_seebeck_coefficient_by_axis_microvolt_per_K": {"a": {"300 K": 1, "600 K": 2, "900 K": 2}, "c": {"300 K": 3, "600 K": 7, "900 K": 13}}, "undoped_conductivity_over_relaxation_time_1e18_per_ohm_m_s": {"300 K": 320, "600 K": 320, "900 K": 330}, "undoped_conductivity_over_relaxation_time_by_axis_1e18_per_ohm_m_s": {"a": {"300 K": 330, "600 K": 330, "900 K": 340}, "c": {"300 K": 310, "600 K": 310, "900 K": 310}}, "undoped_carriers_of_each_sign_per_cm3": {"300 K": 3.3e+21, "600 K": 3.3e+21, "900 K": 3.4e+21}, "fermi_level_above_the_conduction_band_bottom_eV": {"300 K": [1.3, 1.3, 1.31, 1.37], "600 K": [1.3, 1.3, 1.3, 1.36], "900 K": [1.29, 1.29, 1.3, 1.36]}, "conductivity_mass_in_electron_masses": {"300 K": [0.49, 0.5, 0.5, 0.54], "600 K": [0.5, 0.5, 0.5, 0.54], "900 K": [0.51, 0.51, 0.51, 0.54]}, "seebeck_mass_in_electron_masses": {"300 K": [0.64, 0.64, 0.65, 0.71], "600 K": [0.66, 0.66, 0.66, 0.71], "900 K": [0.67, 0.67, 0.68, 0.71]}, "overlap_of_these_bands_eV": 1.93}, "structure": {"cell": {"a": 4.246, "c": 9.818}, "sites": [["Nd", "2a", 0, 0, 0], ["Ir", "2a", 0, 0, 0.3445], ["Si", "2a", 0, 0, 0.5848], ["Si", "4b", 0, 0.5, 0.2357]], "relaxed_in": "r²SCAN", "starting_structure": "a calculated one from the Materials Project"}, "ground_state": {"method": "r²SCAN", "program": "our DFT code", "energy_above_hull_meV_per_atom": 0, "magnetic_order_without_4f_moments": "none"}, "notes_on_the_results": {"notes": ["The undoped crystal's own electrons and holes change the coefficient by 10 μV/K or more up to 10²¹ per cm³ at 300 K, up to 10²¹ at 600 K and up to 10²¹ at 900 K, and the second set's often at heavier doping and lower temperature too. Those values, of which some even have their sign reversed, hang on the overlap, and on giving electrons and holes the same relaxation time. In our DFT code and without spin–orbit coupling, HSE06 gives these bands no gap.", "The bands have an overlap of 1.93 eV, against an overlap of 1.83 eV without spin–orbit coupling. A narrow gap or an overlap can change much with the method, and these results with it. The 4f electrons of Nd are held in the core. That leaves out their moments, which would scatter the carriers, and their levels, which may lie in the gap and trap them.", "Within 0.3 eV of their bottom, the conduction bands have minima at a point near k = (0.27, 0, 0) (4 valleys, in one spin–orbit branch). Here k is in the reciprocal axes of the conventional cell. Valleys with a barrier of under 15 meV between them count as one. Where the coupling parts the spins, a valley that is named for a point may lie beside it.", "BoltzTraP2 interpolated the bands from 795 k-points that symmetry leaves distinct, and misses further points in and around the overlap by about 4 meV.", "If the real crystal has a gap, even HSE06 may leave it too narrow or closed, since the structure was relaxed without one, which can move the bonds that set it.", "The undoped values hang on the overlap, and the coefficient above all on the assumption that electrons and holes have the same relaxation time.", "No doping that was calculated gives the coefficient the carriers' own sign, so they have no power factor."]}, "run_times": {"this_property": ["VASP, r²SCAN single point, 2 runs (5 atoms): 21 s (75 k-points, light settings) and 64 s (512 k-points) on 4 vCPUs (AMD EPYC).", "VASP, r²SCAN single point with band energies (5 atoms, 512 k-points, bands at 128 k-points): 3.0 min on 4 vCPUs (AMD EPYC).", "VASP, r²SCAN+SOC single point with band energies, 4 runs (5 atoms, 600 k-points): from 8.8 min (bands at 50 k-points) to 15 min (bands at 265 k-points) on 16 vCPUs, summing to 47 min.", "BoltzTraP2, band interpolation and Boltzmann transport (5 atoms, 14 bands, 795 irreducible k-points): 46 s on 4 vCPUs (AMD EPYC).", "BoltzTraP2, band interpolation and search for valleys (5 atoms, 14 bands, 795 irreducible k-points): 37 s on 4 vCPUs (AMD EPYC).", "Together these used 13 vCPU-hours."]}}